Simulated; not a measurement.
{"formula": "Sc4Co2Ir", "space_group": "R-3m", "property": "Bader charges", "method": {"name": "r²SCAN, with Bader's analysis of the density", "program": "our DFT code", "known_error": "In our tests on over 100 crystals, our DFT code's and VASP's mean charges of an element differed by 0.01 e in the median, and by about 0.3 e at most, in perchlorates, where our DFT code's match a calculation with all the electrons."}, "notes": ["Sites are numbered by element in the order of the structure's list, and are given only where an element's atoms differ by 0.05 e or more.", "A Bader charge is not an oxidation state: in a salt it's usually smaller, and in an alloy it also counts how the atoms share the space.", "Our own script averages the atoms' charges, and gives any maximum of the density on a bond between two like atoms of a non-metal or metalloid to those atoms.", "Electrons between the atoms, as in an electride, count as an atom's unless the density has a maximum there.", "The values leave out spin–orbit coupling.", "The remaining notes are on the crystal's structure and ground state.", "r²SCAN puts the magnetic metals Cr, Fe and Co too low in energy beside many of their compounds, so one that has been made can seem unstable, most of all where that element is among its competing phases."], "caution": "The crystal's structure or ground state is in some doubt; see the notes after the results.", "structure": {"cell": {"a": 4.454, "c": 21.636}, "sites": [["Sc", "6c", 0, 0, 0.1269], ["Sc", "6c", 0, 0, 0.3785], ["Co", "6c", 0, 0, 0.2533], ["Ir", "3a", 0, 0, 0]], "relaxed_in": "r²SCAN", "starting_structure": "a calculated one from the Alexandria database"}, "values": {"mean_charges_e": {"Sc": 1.4, "Co": -1.71, "Ir": -2.17}, "charges_of_unlike_sites_e": {"Sc1": 1.34, "Sc2": 1.46}, "mean_basin_volumes_Å3": {"Sc": 12.0, "Co": 25.0, "Ir": 25.8}}, "ground_state": {"method": "r²SCAN", "program": "our DFT code", "energy_above_hull_meV_per_atom": 138, "magnetic_order": "antiferromagnetic"}, "notes_on_the_results": {"notes": ["The remaining notes are on the crystal's structure and ground state.", "Only some starts reach its moments, and DFT often gives such a metal moments that the real one lacks, so this one's may not be real.", "In its magnetic order, a distortion strains the crystal by up to 0.6% and shifts atoms by up to 0.01 Å, which is averaged out in the structure that is given."]}, "run_times": {"this_property": ["Our DFT code, r²SCAN single point with Bader charges, 2 runs (14 atoms, 378 k-points, spin-polarised): 54 to 89 s each on 16 vCPUs."]}}